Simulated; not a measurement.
{"formula": "NiUO4", "space_group": "Imma", "property": "orbital make-up of the electronic states", "method": {"name": "r²SCAN+U (U = 2.4 eV on Ni and 1 eV on uranium), with Löwdin's projections of the states", "program": "dft", "known_error": "We haven't tested it with a U on an f shell, and without a U another choice of orbitals often changes a share by 10 to 60% of itself, and typically moves a centre by 0.1 eV, or by 0.3 for an early metal's d and 0.7 for a metal's p."}, "notes": ["The DFT code projects the states on free atoms' orbitals, made orthogonal by Löwdin's method, and our own script averages over energy, so counts and shares are approximate.", "A shell's centre is the mean energy of the middle 80% of its filled states, over all its element's atoms, and its marks are the means around their 10% and 90% points. Its count includes its share of the bonds, so a formally empty shell has one too.", "What a shell has below the lowest energy that is counted, as in the 2s bands of N, O and F, is left out, so its count can be short.", "Energies are from the valence-band top, and states are counted down to −12 eV. A shell may have gaps between its marks, so its centre is a mean and needn't be a level. Weight in a distant band can pull a mark far out, and the centre too.", "The U lowers the filled states of the shell that it acts on and raises the empty ones, so these figures depend on its size.", "In reality the 5f states of U are much changed by spin–orbit coupling and by correlation, which are left out, so their figures are only a rough guide.", "The shares of the highest filled and the lowest empty state are means over any states that are degenerate with them. Those within 0.3 eV can differ, since a flatter band nearby can outweigh that state.", "The rest of the states lies in shells that aren't named, such as most elements' outer s, or in no orbital, as between the atoms. Most metals' empty p shells aren't projected on, so their neighbours' counts and shares take in part of that weight.", "The d shell of U is wide enough to take in part of the neighbours' states, so its weight in the filled states can be too high.", "The remaining notes are on the crystal's structure and ground state.", "In our tests on oxides of divalent Mn or Ni, the gap in r²SCAN with a U was mostly too narrow, by up to 1.8 eV.", "With spin–orbit coupling a gap in r²SCAN+U is usually too narrow, so it needn't be nearer the real one than the gap without.", "r²SCAN+U can choose the wrong magnetic order, or give one to a crystal that really has none."], "structure": {"cell": {"a": 6.489, "b": 6.899, "c": 6.498}, "sites": [["Ni", "4a", 0, 0, 0], ["U", "4e", 0, 0.25, 0.4663], ["O", "8h", 0, 0.0245, 0.6951], ["O", "8i", 0.1975, 0.25, 0.0308]], "relaxed_in": "r²SCAN+U (U = 2.4 eV on Ni and 1 eV on uranium)", "starting_structure": "a calculated one from the Open Quantum Materials Database"}, "values": {"filled_shells": {"Ni 3d": {"electrons_per_atom": 8.1, "centre_eV": -2.84, "lower_mark_eV": -5.1, "upper_mark_eV": -1.0}, "U 6d": {"electrons_per_atom": 1.6, "centre_eV": -3.78, "lower_mark_eV": -5.3, "upper_mark_eV": -1.7}, "U 5f": {"electrons_per_atom": 2.4, "centre_eV": -2.1, "lower_mark_eV": -4.0, "upper_mark_eV": -0.7}, "O 2p": {"electrons_per_atom": 4.6, "centre_eV": -2.66, "lower_mark_eV": -4.9, "upper_mark_eV": -0.8}}, "shares_within_0.3_eV_of_the_valence_band_top_percent": {"O 2p": 64, "Ni 3d": 15, "U 5f": 13, "U 6d": 1, "the rest": 7}, "shares_within_0.3_eV_of_the_conduction_band_bottom_percent": {"U 5f": 96, "O 2p": 2, "Ni 3d": 1, "the rest": 1}, "shares_of_the_highest_filled_state_percent": {"O 2p": 57, "Ni 3d": 21, "U 5f": 15, "the rest": 6}, "shares_of_the_lowest_empty_state_percent": {"U 5f": 97, "O 2p": 2}}, "ground_state": {"method": "r²SCAN+U", "program": "dft", "energy_above_hull_meV_per_atom": 10, "magnetic_order": "antiferromagnetic"}, "run_times": {"this_property": ["r²SCAN+U single point with density of states (24 atoms, 75 k-points, 600-point k-mesh for the density of states, spin-polarised): 1.8 min on 16 vCPUs (AMD EPYC)."]}}